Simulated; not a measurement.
{"formula": "MgVP2O7", "space_group": "C2", "property": "orbital make-up of the electronic states", "method": {"name": "r²SCAN+U (U = 1 eV on V), with Löwdin's projections of the states", "program": "our DFT code", "known_error": "In our tests on eleven compounds of Cr to Ni, VASP's U, which acts on other orbitals than our DFT code's, gave the d states 1 to 9 points more of the valence edge, in one made the lowest empty state another band's, and moved the d states' centre up by up to 0.4 eV and the anion's p down by up to 0.6 in the five where those were compared, while another choice of orbitals often changes a share by 10 to 60% of itself."}, "notes": ["Our DFT code projects the states on free atoms' orbitals, made orthogonal by Löwdin's method, and our own script averages over energy, so counts and shares are approximate.", "A shell's centre is the mean energy of the middle 80% of its filled states, over all its element's atoms, and its marks are the means around their 10% and 90% points. Its count includes its share of the bonds, so a formally empty shell has one too.", "What a shell has below the lowest energy that is counted, as in the 2s bands of N, O and F, is left out, so its count can be short.", "Energies are from the valence-band top, and states are counted down to −12 eV. A shell may have gaps between its marks, so its centre is a mean and needn't be a level. Weight in a distant band can pull a mark far out, and the centre too.", "The U lowers the filled states of the shell that it acts on and raises the empty ones, so these figures depend on its size.", "The shares of the highest filled and the lowest empty state are means over any states that are degenerate with them. Those within 0.3 eV can differ, since a flatter band nearby can outweigh that state.", "The remaining notes are on the crystal's structure and ground state.", "In our tests on oxides, the gap in r²SCAN with a U missed measured ones by 0.5 eV on average, and was about as often too wide as too narrow.", "r²SCAN+U can choose the wrong magnetic order, or give one to a crystal that really has none."], "caution": "Some of these results are doubtful; see the notes after them.", "structure": {"cell": {"a": 6.501, "b": 8.413, "c": 4.5, "beta": 102.06}, "sites": [["Mg", "2a", 0, 0, 0], ["V", "2a", 0, 0.3747, 0], ["P", "4c", 0.2202, 0.6866, 0.4085], ["O", "2b", 0, 0.6782, 0.5], ["O", "4c", 0.1249, 0.1854, 0.2869], ["O", "4c", 0.223, 0.8391, 0.2255], ["O", "4c", 0.2371, 0.5378, 0.2231]], "relaxed_in": "r²SCAN+U (U = 1 eV on V)", "starting_structure": "a calculated one from the Open Quantum Materials Database"}, "values": {"filled_shells": {"V 3d": {"electrons_per_atom": 3.4, "centre_eV": -0.68, "lower_mark_eV": -5.8, "upper_mark_eV": 0.0}, "P 3p": {"electrons_per_atom": 0.9, "centre_eV": -7.98, "lower_mark_eV": -9.6, "upper_mark_eV": -5.4}, "O 2p": {"electrons_per_atom": 4.9, "centre_eV": -5.74, "lower_mark_eV": -8.9, "upper_mark_eV": -3.5}}, "shares_within_0.3_eV_of_the_valence_band_top_percent": {"V 3d": 90, "O 2p": 7, "P 3p": 1, "the rest": 2}, "shares_within_0.3_eV_of_the_conduction_band_bottom_percent": {"V 3d": 46, "O 2p": 4, "P 3p": 3, "the rest": 47}, "shares_of_the_highest_filled_state_percent": {"V 3d": 89, "O 2p": 9, "the rest": 2}, "shares_of_the_lowest_empty_state_percent": {"V 3d": 12, "P 3p": 2, "O 2p": 1, "the rest": 85}}, "ground_state": {"method": "r²SCAN+U", "program": "our DFT code", "energy_above_hull_meV_per_atom": 19, "magnetic_order": "antiferromagnetic"}, "notes_on_the_results": {"notes": ["The rest of the states lies in shells that aren't named, such as most elements' outer s, or in no orbital, as between the atoms. At the conduction-band bottom it is so large that the named shells are a poor description. Most metals' empty p shells aren't projected on, so their neighbours' counts and shares take in part of that weight.", "The remaining notes are on the crystal's structure and ground state.", "Another structure of this formula, one from the Materials Project in space group P2_1/c, lies 10 meV per atom below the crystal."]}, "run_times": {"this_property": ["Our DFT code, r²SCAN+U single point with density of states (22 atoms, 80 k-points, 810-point k-mesh for the density of states, spin-polarised): 81 s on 16 vCPUs (AMD EPYC)."]}}